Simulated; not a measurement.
{"formula": "Y2Pd2Cu15", "space_group": "R-3m", "property": "relaxed structure and formation energy", "method": {"name": "r²SCAN", "program": "dft", "known_error": "On alloys and other crystals with few anions or none in our tests, it missed measured formation enthalpies by 0.05 eV per atom and volumes by 1.5% on average. Its competing phases and elements may have used any of our builds. Put on one zero, their energies agreed within 0.13 meV per atom in nine of ten, but about one magnetic run in fifty ended in another state."}, "notes": ["A learned potential took the relaxation's first steps, and DFT finished it. No distortion of lower symmetry was looked for, except any that an order of spins or orbitals brings, so the crystal may be unstable against one.", "The hull is built from a list of measured and predicted phases of these elements, in the same method. Most of those were relaxed by a learned potential and then loosely by DFT, which in a few left the potential's cell as it was.", "In our tests the cohesive energies of 22 transition metals missed by 0.4 eV per atom on average, and a compound carries its elements' errors in proportion.", "The states at the Fermi level are averaged over about 0.1 eV.", "A label such as Cu1 counts that element's sites, in the structure's order.", "The formation energy is relative to hcp Y (ferromagnetic in r²SCAN, unlike the real metal; the moments lower that metal by about 40 meV per Y atom), fcc Pd (ferromagnetic in r²SCAN, unlike the real metal; the moments lower that metal by about 10 meV per Pd atom) and fcc Cu.", "Our list of phases has no other structure of this formula, so none was compared."], "structure": {"cell": {"a": 8.567, "c": 12.295}, "sites": [["Y", "6c", 0, 0, 0.3388], ["Pd", "6c", 0, 0, 0.1065], ["Cu", "9d", 0.5, 0, 0.5], ["Cu", "18f", 0.2959, 0, 0], ["Cu", "18h", 0.1647, 0.8353, 0.4863]], "relaxed_in": "r²SCAN", "before_relaxation": {"source": "a calculated one from the Alexandria database", "space_group": "R-3m", "cell": {"a": 8.645, "c": 12.513}, "sites": [["Y", "6c", 0, 0, 0.3384], ["Pd", "6c", 0, 0, 0.106], ["Cu", "9d", 0.5, 0, 0.5], ["Cu", "18f", 0.2974, 0, 0], ["Cu", "18h", 0.1643, 0.8357, 0.4859]]}}, "values": {"formation_energy_eV_per_atom": -0.19, "energy_above_hull_meV_per_atom": 31, "cohesive_energy_eV_per_atom": 4.13, "band_gap_eV": 0.0, "states_at_fermi_level_per_eV_per_atom": 0.34, "unenhanced_sommerfeld_coefficient_mJ_per_K2_per_mol_of_atoms": 0.81, "density_g_per_cm3": 8.57, "volume_Å3_per_atom": 13.71, "magnetic_order": "none", "dimensions_of_bonding": 3, "is_polar": false, "nearest_neighbours_Å": {"Cu–Cu": 2.43, "Pd–Cu": 2.58, "Y–Pd": 2.86}, "neighbours": {"Y": "1 Pd at 2.86 Å and 18 Cu at 3.03 to 3.26 Å", "Pd": "12 Cu (3 at 2.58, 3 at 2.66 and 6 at 2.85 Å), 1 Pd at 2.62 Å and 1 Y at 2.86 Å", "Cu1": "8 Cu (4 at 2.43 and 4 at 2.49 Å), 2 Pd at 2.58 Å and 2 Y at 3.26 Å [icosahedron]", "Cu2": "8 Cu (2 at 2.43, 2 at 2.53 and 4 at 2.57 Å), 2 Pd at 2.85 Å and 2 Y at 3.03 Å [distorted icosahedron]", "Cu3": "8 Cu (2 at 2.47, 2 at 2.49 and 4 at 2.57 Å), 1 Pd at 2.66 Å and 3 Y (1 at 3.04, 1 at 3.17 and 1 at 3.25 Å) [distorted icosahedron]"}, "shortest_distances_of_other_pairs_Å": {"Y–Y": 3.96}, "lowest_mixture_of_other_formulas": [{"formula": "YPdCu4", "space_group": "F-43m", "share_of_atoms": 0.632, "formation_energy_eV_per_atom": -0.35, "structure_is_by_analogy": true}, {"formula": "Cu", "share_of_atoms": 0.368}], "energy_above_that_mixture_meV_per_atom": 31}, "notes_on_the_results": {"notes": ["The relaxed crystal is itself among the listed phases, one from Alexandria.", "No lower state came from starting with parallel spins."]}, "run_times": {"relaxation_and_ground_state": ["The learned potential PET-MAD, first guess at the structure, which DFT may not use (19 atoms): 11 s on 4 vCPUs (Intel Xeon).", "r²SCAN single point, 4 runs (19 atoms): from 24 s (112 k-points, light settings) to 50 s (112 k-points, spin-polarised, light settings) on 4 vCPUs (Intel Xeon), summing to 2.5 min.", "r²SCAN single point (19 atoms, 400 k-points): 21 s on 16 vCPUs (Intel Xeon).", "r²SCAN relaxation (19 atoms, 175 k-points, 5 steps): 14 s on 16 vCPUs (Intel Xeon).", "r²SCAN single point with band energies (19 atoms, 196 k-points, bands at 98 k-points): 22 s on 16 vCPUs (Intel Xeon).", "Together these used 26 vCPU-minutes."]}}